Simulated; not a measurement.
{"formula": "Rb2KTlI4", "space_group": "P2/m", "property": "effective masses", "method": {"name": "r²SCAN+rVV10 without spin–orbit coupling or phonons, as the bare bands' conductivity masses, averaged over each edge's carriers at 300 K", "program": "The DFT code and BoltzTraP2 26.3.1"}, "notes": ["A carrier's mass is the harmonic mean over directions.", "The distance to the next band is the least at one k-point, among the states within 0.1 eV of the edge.", "Spin–orbit coupling on its heavy atoms can change the masses markedly.", "Coordinates of k are in the reciprocal axes of the conventional cell.", "The remaining notes are on the crystal's structure and ground state.", "Without spin–orbit coupling, the gap in r²SCAN+rVV10 of a halide of Tl or Pb is typically about 10% too narrow.", "With spin–orbit coupling a gap in r²SCAN+rVV10 is usually too narrow, so it needn't be nearer the real one than the gap without."], "caution": "Some of these results are doubtful; see the notes after them.", "values": {"electron_mass_mₑ": 0.58, "electron_masses_by_direction_mₑ": {"along b": 0.33, "at 7° from the normal to the ab plane": 0.66, "at 7° from a": 1.8}, "electron_density_of_states_mass_mₑ": 0.77, "effective_density_of_conduction_states_at_300_K_per_cm3": 1.7e+19, "conduction_bottom_at": "zone-boundary point k = (0.5, 0, 0)", "distance_to_the_next_conduction_band_eV": 0.62, "hole_mass_mₑ": 3.8, "hole_masses_by_direction_mₑ": {"at 6° from the normal to the ab plane": 2.7, "along b": 3.9, "at 6° from a": 6.4}, "hole_density_of_states_mass_mₑ": 6.3, "effective_density_of_valence_states_at_300_K_per_cm3": 3.9e+20, "valence_top_at": "zone-boundary point k = (0, 0, 0.5)", "distance_to_the_next_valence_band_eV": 0.47}, "structure": {"cell": {"a": 8.747, "b": 5.044, "c": 8.756, "beta": 109.39}, "sites": [["Rb", "1a", 0, 0, 0], ["Rb", "1f", 0, 0.5, 0.5], ["K", "1e", 0.5, 0.5, 0], ["Tl", "1g", 0.5, 0, 0.5], ["I", "2m", 0.2622, 0, 0.7542], ["I", "2n", 0.2618, 0.5, 0.2535]], "relaxed_in": "r²SCAN+rVV10", "starting_structure": "a calculated one from the Alexandria database"}, "ground_state": {"method": "r²SCAN+rVV10", "program": "dft", "energy_above_hull_meV_per_atom": 9, "magnetic_order": "none"}, "notes_on_the_results": {"on_the_method": {"known_error": "We have no test on bands as narrow as its holes', whose masses depend strongly on the functional, and whose real carriers often hop as small polarons."}}, "run_times": {"this_property": ["r²SCAN+rVV10 single point with band energies, 6 runs (8 atoms, 32 k-points): from 5 s (bands at 116 k-points) to 12 s (bands at 260 k-points) on 16 vCPUs, summing to 52 s.", "BoltzTraP2, band interpolation and Boltzmann transport (8 atoms, 2 bands, 671 irreducible k-points): 15 s on 4 vCPUs (Intel Xeon).", "Together these used 15 vCPU-minutes."]}}